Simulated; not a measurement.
{"step": "a step that breaks Al181–H258 and H259–H260 and forms Ga103–H259 and H258–H260, which the search gave in place of Ga–H + H′₂ → Ga–H′ + HH′", "site": "a dangling bond on Ga, backed by two As and one O", "place": "0.8 Å into the GaAs from interface 1, the upper cation-terminated (001) face of GaAs under Al₂O₃", "stack": "Al₂O₃ on Ga-terminated GaAs(001)", "model": "The clean cell has 257 atoms and is 11.3 × 11.3 Å in the plane. It repeats 18 Å of GaAs and 13 Å of amorphous Al₂O₃, with no vacuum. The cell is a periodic stack of 18 Å of GaAs(001), at its own r²SCAN lattice in the plane, and 13 Å of amorphous Al₂O₃, of about 3.2 g/cm³. The channel's two faces have 31 Ga–O and 2 Ga–H bonds. The film has just enough oxygen to close every shell. The learned potentials NEP89 and PET-MAD melted the film and cooled it over about 140 ps, with restraints that kept the faces' chosen bonds, the layers and a small dipole, and kept it from crystallising. It was chosen from several such quenches for a clean gap and a weak field in the channel, in r²SCAN. r²SCAN made and undid 24 defects in it, to let it settle, and relaxed its atoms and its period. A real interface has many local structures, and this is only one model.", "method": "Plane-wave PAW DFT in our DFT code, with waves that fade out about a cutoff of 510 eV and end at 561, the one k-point (¼, ¼, ¼) and 0.01 eV of Gaussian smearing. A model of springs sketched routes for this step, with its possible partners and the sides from which they meet. PET-MAD and another learned potential followed those, and proposed 2 routes. The meta-GGA r²SCAN took a single point at each one's top, and relaxed the ends of the lowest 1, with all atoms free in a fixed lattice. It ran a climbing-image nudged elastic band of five inner images on 1 of them. The values in the screened hybrid HSE06, the double range-separated hybrid HISS, r²SCAN+rVV10 and the GGA RPBE are single points on r²SCAN's structures. The periodic images of each stage's fitted dipole are removed by this study's own model of layered dielectrics. Every functional's start, top and end were solved with a search for lower electronic states. This is one step at one site of one model, and another mechanism can be lower. The energies have no vibrations, tunnelling or temperature.", "known_errors": "Against 10 measured activation energies of H₂'s reaction with dangling bonds and of the H's loss, with zero-point terms, HSE06 was 0.35 eV off on average (16% of their size). That missed our marks, but beat predicting no change between like cases. The others' mean misses were: HISS 0.36 eV (17%), r²SCAN 0.39 eV (18%). At the Si and Ge of a channel, its barriers counted from H₂ in the gas were on average 0.33 eV too low (21%), and its energies to free an H atom 0.48 eV too high (18%). Some of the measured barriers count from H₂ dissolved in the oxide, which could move that first error by 0.1 eV (6%) either way. Those are all in Si, SiGe, SiC or SiO₂, and no other material's, passivant's or step's energy was checked. In 162 cases drawn at random, a wider search from another seed found a top over 0.1 eV lower in r²SCAN for 11, by up to 1.05 eV (65% of its barrier). In 124 cases, VASP's r²SCAN barrier on the same structures differed by 0.01 eV on average (0.9%).", "notes": ["The path was begun for the named step, so a more direct one between these ends can be much lower.", "In r²SCAN the start reacted as it relaxed, so it was relaxed again with Ga103–H259 and H258–H260 held apart, at about a learned potential's distance. It is no minimum, and energies that count from it depend on that distance.", "In r²SCAN the program warned that the band's barrier is doubtful.", "In r²SCAN no point of the path is higher than its start, which stands for the top.", "HSE06 gave no path of its own. Its start relaxed to quite another structure. The hybrids' values are single points on r²SCAN's path."], "conventions": "The reaction energy is the end's less the start's. Each is this route's own local minimum, with the reactants or the products side by side, and their lowest form can lie well under it. Atoms keep their numbers in the clean stack, but for added ones and the site's own H, which follow those, and z runs across the layers. Each near atom is given in one periodic image, so a bond may cross the cell's edge. An IAO charge is an atom's charge in our DFT code's intrinsic atomic orbitals.", "bonds_in_r²SCAN": {"broken": ["Al181–H258", "H259–H260"], "formed": ["Ga103–H259", "H258–H260"]}, "barrier_eV": {"HSE06": 0.0, "HISS": 0.0, "r²SCAN": 0.0, "r²SCAN+rVV10": 0.0, "RPBE": 0.0}, "reverse_barrier_eV": {"HSE06": 0.95, "HISS": 1.03, "r²SCAN": 1.02, "r²SCAN+rVV10": 1.02, "RPBE": 0.96}, "reaction_energy_eV": {"HSE06": -0.95, "HISS": -1.03, "r²SCAN": -1.02, "r²SCAN+rVV10": -1.02, "RPBE": -0.96}, "eV over the neutral passivated site alone and H₂ in the gas": {"start": {"HSE06": 1.66, "HISS": 1.67, "r²SCAN": 1.67, "r²SCAN+rVV10": 1.57, "RPBE": 2.0}, "top": {"HSE06": 1.66, "HISS": 1.67, "r²SCAN": 1.67, "r²SCAN+rVV10": 1.57, "RPBE": 2.0}, "end": {"HSE06": 0.71, "HISS": 0.64, "r²SCAN": 0.66, "r²SCAN+rVV10": 0.56, "RPBE": 1.04}}, "agreement_of_the_functionals": {"spread_of_the_barrier": "0.00 eV, where HSE06's barrier is 0.00 eV", "all_give_the_reaction_energy_one_sign": true}, "paths": {"r²SCAN": {"distance_along_it_angstrom": [0.0, 0.62, 1.16, 1.74, 2.38, 2.89, 3.44], "uncorrected_energy_eV": [0.0, -0.06, -0.35, -0.76, -0.97, -1.02, -1.03], "lengths_angstrom": {"Ga103–H258": [3.48, 3.42, 3.19, 3.28, 3.42, 3.56, 3.67], "Ga103–H259": [2.38, 1.97, 1.67, 1.56, 1.55, 1.55, 1.55], "Al181–H258": [1.63, 1.66, 1.77, 1.94, 2.2, 2.25, 2.27], "H258–H260": [1.65, 1.4, 0.94, 0.78, 0.76, 0.75, 0.75], "H259–H260": [0.76, 0.8, 1.03, 1.33, 1.54, 1.62, 1.88]}}}, "hydrogen's_vibrations_in_r²SCAN": {"moving_atoms_with_all_others_held": ["H258", "H259", "H260"], "harmonic_modes_per_cm": {"start": [226, 376, 516, 585, 668, 776, 1030, 1662, 3950], "top": [226, 376, 516, 585, 668, 776, 1030, 1662, 3950], "end": [170, 365, 557, 614, 648, 702, 736, 1944, 4277]}, "zero_point_energy_to_add_eV": {"barrier": {"H": 0.0, "D": 0.0}, "reverse_barrier": {"H": -0.014, "D": -0.01}, "reaction_energy": {"H": 0.014, "D": 0.01}}}, "electrons_in_HSE06": {"gap of GaAs, eV": 1.25, "start": {"iao_charges": {"H258": -0.28, "H259": -0.01, "H260": 0.05, "Ga103": 0.6}}, "top": {"iao_charges": {"H258": -0.28, "H259": -0.01, "H260": 0.05, "Ga103": 0.6}}, "end": {"iao_charges": {"H258": 0.0, "H259": -0.16, "H260": 0.08, "Ga103": 0.41}}}, "ends_in_r²SCAN": {"start": [{"atom": "H258", "bonds_angstrom": {"Al181": 1.634}}, {"atom": "H259", "bonds_angstrom": {"H260": 0.764}}, {"atom": "H260", "bonds_angstrom": {"H259": 0.764}}, {"atom": "Ga103", "bonds_angstrom": {"O106": 1.85, "As92": 2.357, "As93": 2.404}, "bond_angles_degrees": [111.4, 118.6, 124.1]}], "end": [{"atom": "H258", "bonds_angstrom": {"H260": 0.746}}, {"atom": "H259", "bonds_angstrom": {"Ga103": 1.553}}, {"atom": "H260", "bonds_angstrom": {"H258": 0.746}}, {"atom": "Ga103", "bonds_angstrom": {"H259": 1.553, "O106": 1.92, "As92": 2.4, "As93": 2.44}, "bond_angles_degrees": [103.1, 104.9, 108.1, 112.4, 112.9, 115.5]}]}, "near_atoms_in_r²SCAN_angstrom": {"start": {"H260": [0.0, 0.0, 0.0], "H259": [-0.4, 0.36, -0.54], "H258": [0.54, -0.97, 1.21], "Ga103": [1.44, 1.88, -0.57], "O110": [-1.78, -0.46, 1.76], "Ga98": [-2.07, -1.6, 0.34], "Al181": [-0.04, -0.49, 2.66], "As90": [-0.29, -2.68, -1.28], "As93": [2.62, 0.1, -1.68], "O211": [0.59, 1.79, 2.73], "As89": [-3.03, 0.02, -1.35], "Ga85": [1.06, -1.37, -2.86], "As92": [-0.41, 3.01, -1.49], "Ga84": [-1.61, 1.4, -2.87], "O242": [2.16, -0.61, 2.98], "O105": [2.7, -2.58, 0.62], "O106": [2.36, 2.95, 0.61], "O233": [-0.04, -2.16, 3.5], "Ga101": [1.43, -3.88, -0.02], "Ga102": [3.88, -1.44, -0.34], "Al137": [1.47, 3.32, 2.23], "O112": [-0.05, 4.14, 1.29], "Al200": [3.16, -1.91, 2.27], "Al175": [0.83, -3.55, 2.87], "O113": [0.4, -4.41, 1.43], "Ga104": [3.93, 3.83, 0.05]}, "top, those over 0.1 Å from the start": {}, "end, those over 0.1 Å from the start": {"H260": [0.88, -1.2, 0.96], "H259": [0.63, 0.64, 0.77], "H258": [0.33, -1.7, 1.06], "Ga103": [1.28, 1.59, -0.28], "O110": [-1.57, -0.42, 1.72], "Al181": [0.01, -0.3, 2.81], "O211": [0.58, 1.75, 2.96], "As92": [-0.35, 2.92, -1.44], "O242": [2.05, -0.54, 2.8], "Ga104": [3.87, 3.74, 0.05]}}, "run_times": ["r²SCAN relaxation in our DFT code (257 atoms): 99 s on 16 vCPUs (AMD EPYC).", "r²SCAN single point with a search for lower states in our DFT code (257 atoms): 109 s on 32 vCPUs (AMD EPYC).", "sketches of the reaction's routes from a model of springs: 4 s on 2 vCPUs (AMD EPYC).", "searches for saddles and their ends with a learned potential, and not DFT (259 atoms): 28 s on one shared H100.", "r²SCAN single point in our DFT code, 2 runs (259 atoms): 81 to 131 s each on 16 vCPUs (AMD EPYC, Intel Xeon).", "r²SCAN relaxation of a reaction's end in our DFT code, 3 runs (259 atoms): 225 to 561 s each on 16 vCPUs (AMD EPYC, Intel Xeon).", "search of the reaction's routes with the learned potential PET-MAD (259 atoms): 650 s on 16 vCPUs (AMD EPYC).", "r²SCAN elastic band in our DFT code (259 atoms): 913 s on 32 vCPUs (AMD EPYC 9755).", "r²SCAN single point with a search for lower states in our DFT code, 2 runs (259 atoms): 15 s each on one H100.", "HSE06 relaxation in our DFT code (257 atoms): 25 s on one H200.", "HSE06 single point with a search for lower states in our DFT code (257 atoms): 46 s on one H200.", "HSE06 relaxation of a reaction's end in our DFT code (259 atoms): 1,844 s on 32 vCPUs (Intel Xeon).", "HSE06 relaxation of a reaction's end in our DFT code (259 atoms): 37 s on one H100.", "HSE06 single point with a search for lower states in our DFT code, 3 runs (257 to 259 atoms): 50 to 54 s each on one H100.", "HISS single point with a search for lower states in our DFT code, 3 runs (257 to 259 atoms): 65 to 72 s each on one H100.", "RPBE single point with a search for lower states in our DFT code, 2 runs (259 atoms): 13 to 21 s each on one H100.", "RPBE single point with a search for lower states in our DFT code (257 atoms): 240 s on 32 vCPUs (Intel Xeon).", "r²SCAN+rVV10 single point with a search for lower states in our DFT code, 2 runs (259 atoms): 14 s each on one H100.", "r²SCAN+rVV10 single point with a search for lower states in our DFT code (257 atoms): 240 s on 32 vCPUs (Intel Xeon).", "r²SCAN displacements of hydrogen in our DFT code, 2 runs (259 atoms): 745 to 752 s each on 16 vCPUs (AMD EPYC)."]}